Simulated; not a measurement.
{"formula": "Cs2Pr2PaS6", "space_group": "C2/m", "property": "effective masses", "method": {"name": "r²SCAN+rVV10 without spin–orbit coupling or phonons, as the bare bands' conductivity masses, averaged over each edge's carriers at 300 K", "program": "Our DFT code and BoltzTraP2 26.3.1", "known_error": "We have no test on magnets or on bands as narrow as its holes', whose masses depend strongly on the functional, and whose real carriers often hop as small polarons."}, "notes": ["A carrier's mass is the harmonic mean over directions.", "The distance to the next band is the least at one k-point, among the states within 0.1 eV of the edge.", "A density-of-states mass is that of one band with both spins which would hold as many carriers.", "Real 4f levels, which are left out, can lie within the gap, and then take the place of a band edge.", "The moments are held in their order, which a real crystal may have lost at 300 K. Another order, even of nearly the same energy, can halve or double a heavy mass.", "Values are capped at 50 mₑ. A heavier mass is only rough, and the interpolation's noise can make it far too light.", "In reality an actinide's 5f bands are much changed by spin–orbit coupling and by correlation, which are left out, so the figures for any edge that is made of them are only a rough guide.", "Coordinates of k are in the reciprocal axes of the conventional cell.", "The remaining notes are on the crystal's structure and ground state.", "Few compounds of Pa have been made, so a missing competing phase is likelier than usual.", "Pr is calculated as trivalent, with its 4f electrons held in the core, so their moment and levels are left out. Its PAW file is pslibrary's, regenerated with an added f projector that was set by agreement with VASP.", "A partly filled 5f shell has several states in r²SCAN, and a calculation can end in one that is up to 0.1 eV per atom above the lowest, with another gap and another ranking of the magnetic orders.", "r²SCAN puts the filled 5f levels of protactinium too high and the empty ones too low, so the real gap may be much wider than r²SCAN's.", "The ground state's values with spin–orbit coupling are our DFT code's without it, plus the changes that VASP finds in r²SCAN, since our DFT code can't add it with our PAW files that hold 4f electrons in the core.", "r²SCAN+rVV10 can choose the wrong magnetic order, or give one to a crystal that really has none."], "caution": "Some of these results are doubtful; see the notes after them.", "structure": {"cell": {"a": 7.229, "b": 12.465, "c": 8.528, "beta": 106.75}, "sites": [["Cs", "4g", 0, 0.1701, 0], ["Pr", "4h", 0, 0.334, 0.5], ["Pa", "2c", 0, 0, 0.5], ["S", "4i", 0.2554, 0, 0.3169], ["S", "8j", 0.2215, 0.1607, 0.683]], "relaxed_in": "r²SCAN+rVV10", "starting_structure": "a calculated one from the Alexandria database"}, "values": {"electron_mass_mₑ": 1.1, "electron_masses_by_direction_mₑ": {"at 16° from [101]": 0.86, "along b": 1.1, "at 6° from [10−1]": 1.6}, "electron_density_of_states_mass_mₑ": 0.8, "effective_density_of_conduction_states_at_300_K_per_cm3": 1.8e+19, "conduction_bottom_at": "zone-boundary point k = (0, 1, 0)", "distance_to_the_next_conduction_band_of_its_spin_eV": 0.1, "distance_to_the_conduction_bottom_of_the_other_spin_eV": 0.07, "hole_mass_mₑ": 27, "hole_masses_by_direction_mₑ": {"along a": 15, "along b": 22, "normal to the ab plane": "over 50"}, "hole_density_of_states_mass_mₑ": 8.3, "effective_density_of_valence_states_at_300_K_per_cm3": 6e+20, "valence_top_at": "Γ", "distance_to_the_next_valence_band_of_its_spin_eV": 2.21, "distance_to_the_valence_top_of_the_other_spin_eV": 2.28}, "ground_state": {"method": "r²SCAN+rVV10", "program": "our DFT code", "energy_above_hull_meV_per_atom": 24, "magnetic_order_without_4f_moments": "ferromagnetic", "kind_of_order_is_decided_in_this_method": false}, "notes_on_the_results": {"notes": ["Holes, whose edge lies at Γ: 15.4 mₑ along a, 21.6 along b and 800 normal to the ab plane, with a harmonic mean of 26.7. Their density-of-states mass, that of one band with both spins which would hold as many carriers as all their valleys do, is 8.29 mₑ. At the edge's own wavevector, the next band of its spin lies 2.46 eV lower. Among the states within 0.1 eV of the edge, that vertical distance falls to about 2.21 eV. The other spin's edge lies about 2.28 eV lower.", "HSE06 puts the valence top at zone-boundary point k = (0, 1, 0), so the holes' masses may differ from these.", "The gap of these bands, 0.52 eV, is well under HSE06's, 1.82, so their edges may be other states than the real ones, or have other shapes.", "The remaining notes are on the crystal's structure and ground state.", "The ground state's moments on protactinium are the spins alone, without the orbital moments that spin–orbit coupling brings. The real moments on protactinium, and their order, may be quite different, or they may vanish.", "The magnetic order is undecided, since the lowest states are too close to rank with confidence.", "The ground state's band edges weren't searched for again with spin–orbit coupling, so its gap with that may be too wide."]}, "run_times": {"this_property": ["Our DFT code, r²SCAN+rVV10 single point with band energies, 5 runs (11 atoms, 100 k-points, spin-polarised): from 25 s (bands at 55 k-points) to 61 s (bands at 320 k-points) on 16 vCPUs (Intel Xeon), summing to 3.6 min.", "BoltzTraP2, band interpolation and Boltzmann transport (11 atoms, 8 bands, 411 irreducible k-points): 9 s on 4 vCPUs (AMD EPYC).", "Together these used 58 vCPU-minutes."]}}